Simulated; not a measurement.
{"formula": "Cr2FeNi", "space_group": "Cmm2", "property": "magnetic ground state among collinear orders", "method": {"name": "r²SCAN", "program": "dft", "known_error": "On metals of V to Ni other than oxides and halides in our tests, it told rightly whether a magnet has a net moment or is an antiferromagnet in 82 of 96, made strong magnets' net moments 14% too large on average, and gave moments to 13 of 22 that have no magnetic order. Its competing phases and elements may have used any of our builds. Put on one zero, their energies agreed within 0.13 meV per atom in nine of ten, but about one magnetic run in fifty ended in another state."}, "notes": ["The moments are spins alone, and a site's is that within a sphere whose radius is about 0.4 of its atom's shortest bond.", "A label such as Cr1 counts that element's sites, in the structure's order.", "Moments that are too large can reverse the polarisation's sign, as they do in iron.", "r²SCAN puts the magnetic metals Cr, Fe and Co too low in energy beside many of their compounds, so one that has been made can seem unstable, most of all where that element is among its competing phases.", "In our tests r²SCAN made most magnetic metals' net moments too large, a few by over half. A weak moment can be several times too large, and even a large one may not be real."], "caution": "Some of these results are doubtful; see the notes after them.", "structure": {"cell": {"a": 3.048, "b": 3.944, "c": 8.037}, "sites": [["Cr", "2a", 0, 0, 0], ["Cr", "2b", 0, 0.5, 0.2617], ["Fe", "2a", 0, 0, 0.5233], ["Ni", "2b", 0, 0.5, 0.755]], "relaxed_in": "r²SCAN", "starting_structure": "a calculated one from the Alexandria database"}, "values": {"magnetic_order": "ferrimagnetic", "kind_of_order_is_decided_in_this_method": true, "net_moment_μB_per_formula_unit": 3.22, "magnetisation_T": 0.78, "site_moments_μB": {"Cr1": [2.45, -2.49], "Cr2": [2.4, -2.4], "Fe": [2.88, 2.84], "Ni": [0.63, 0.51]}, "spin_polarisation_at_fermi_level_percent": -29, "list_of_orders": [{"order": "the ground state's order (spins opposed in all of the Cr1–Cr1 pairs at 2.49 Å, none of the Fe–Fe pairs at 2.49 Å and all of the Cr1–Cr2 pairs at 2.60 Å)", "energy_meV_per_magnetic_atom": -164}, {"order": "spins opposed in all of the Cr1–Cr1 pairs at 2.49 Å, all of the Fe–Fe pairs at 2.49 Å and all of the Cr1–Cr2 pairs at 2.60 Å", "energy_meV_per_magnetic_atom": -46}, {"order": "parallel spins on Fe with Cr2 opposed (0.3 μB on Cr)", "energy_meV_per_magnetic_atom": 0}]}, "ground_state": {"method": "r²SCAN", "program": "dft", "energy_above_hull_meV_per_atom": 155}, "notes_on_the_results": {"notes": ["By their coarse meshes of k-points, the list's energies can be several meV off.", "The polarisation is averaged over about 0.1 eV, and is negative since it favours the minority spin.", "Spins are parallel out to 2.41 Å, and opposed in half of the Cr1–Ni pairs at 2.49 Å and in all of the Cr1–Cr1 pairs at 2.49 Å.", "This is the lowest state found from 43 collinear starts. The list's distances and energies, per Cr or Fe or Ni atom, are from rougher runs with fewer k-points, on one structure close to the final one. With the two compared states relaxed and with the full k-points, this state lies 105 meV per Cr or Fe or Ni atom below parallel spins. The list leaves out further states.", "In its magnetic order, a distortion shifts atoms by up to 0.04 Å, which is averaged out in the structure that is given."]}}